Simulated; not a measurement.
{"formula": "La3Mg2Bi6", "space_group": "C2/m", "property": "relaxed structure and formation energy", "method": {"name": "r²SCAN+rVV10", "program": "dft"}, "notes": ["A learned potential took the relaxation's first steps, and DFT finished it. No distortion of lower symmetry was looked for, except any that an order of spins or orbitals brings, so the crystal may be unstable against one.", "The values with spin–orbit coupling rest on a further run, with no atom moved. All the others leave it out. In our tests on four compounds of Pb, formation energies lay 0.12 eV per atom below measured enthalpies on average without the coupling, and 0.03 below with it.", "The hull is built from a list of measured and predicted phases of these elements, in the same method. Most of those were relaxed by a learned potential and then loosely by DFT, which in a few left the potential's cell as it was.", "Without spin–orbit coupling, which lowers free atoms of Tl, Pb, Bi and Po, the cohesive energy is too high.", "The states at the Fermi level are averaged over about 0.1 eV.", "A label such as La1 counts that element's sites, in the structure's order.", "The formation energy is relative to double hcp La, hcp Mg and rhombohedral Bi.", "Our list of phases has no other structure of this formula, so none was compared."], "structure": {"cell": {"a": 23.061, "b": 4.528, "c": 13.653, "beta": 101.36}, "sites": [["La", "4i", 0.1106, 0, 0.865], ["La", "4i", 0.1123, 0, 0.5433], ["La", "4i", 0.1142, 0, 0.2042], ["Mg", "4i", 0.2515, 0, 0.094], ["Mg", "4i", 0.2518, 0, 0.4065], ["Bi", "2a", 0, 0, 0], ["Bi", "2d", 0, 0.5, 0.5], ["Bi", "4i", 0.0031, 0, 0.3347], ["Bi", "4i", 0.3319, 0, 0.609], ["Bi", "4i", 0.3326, 0, 0.9466], ["Bi", "4i", 0.337, 0, 0.2781], ["Bi", "4i", 0.4977, 0, 0.8326]], "relaxed_in": "r²SCAN+rVV10", "before_relaxation": {"source": "a guess, made by putting other elements into another crystal's structure, and relaxing or resizing it with learned potentials", "space_group": "C2/m", "cell": {"a": 23.091, "b": 4.568, "c": 13.748, "beta": 101.38}, "sites": [["La", "4i", 0.1112, 0, 0.8656], ["La", "4i", 0.1128, 0, 0.5431], ["La", "4i", 0.1146, 0, 0.2044], ["Mg", "4i", 0.2515, 0, 0.0933], ["Mg", "4i", 0.2517, 0, 0.4073], ["Bi", "2a", 0, 0, 0], ["Bi", "2d", 0, 0.5, 0.5], ["Bi", "4i", 0.0032, 0, 0.3348], ["Bi", "4i", 0.3309, 0, 0.6094], ["Bi", "4i", 0.3316, 0, 0.9453], ["Bi", "4i", 0.3367, 0, 0.2782], ["Bi", "4i", 0.4981, 0, 0.8326]]}}, "values": {"formation_energy_eV_per_atom": -0.827, "energy_above_hull_meV_per_atom": 0, "cohesive_energy_eV_per_atom": 3.7, "band_gap_eV": 0.0, "states_at_fermi_level_per_eV_per_atom": 0.13, "unenhanced_sommerfeld_coefficient_mJ_per_K2_per_mol_of_atoms": 0.3, "density_g_per_cm3": 8.17, "volume_Å3_per_atom": 31.76, "magnetic_order": "none", "formation_energy_with_spin_orbit_eV_per_atom": -0.807, "band_gap_with_spin_orbit_eV": 0.0, "states_at_fermi_level_with_spin_orbit_per_eV_per_atom": 0.14, "dimensions_of_bonding": 3, "is_polar": false, "nearest_neighbours_Å": {"Mg–Bi": 2.87, "Bi–Bi": 3.21, "La–Bi": 3.36}, "neighbours": {"La1, La2 and La3": "8 Bi at 3.36 to 3.49 Å and 2 Mg at 3.76 to 3.85 Å", "Mg1 and Mg2": "4 Bi at 2.87 to 3.01 Å, 2 Mg at 3.41 to 3.42 Å and 3 La at 3.76 to 3.85 Å", "Bi1, Bi2, Bi3 and Bi7": "4 Bi at 3.21 Å and 4 La at 3.39 to 3.44 Å", "Bi4 and Bi5": "3 Mg at 2.96 to 3.01 Å and 4 La at 3.44 to 3.49 Å", "Bi6": "2 Mg at 2.87 and 2.88 Å (96° apart) and 4 La (2 at 3.36 and 2 at 3.37 Å)"}, "lowest_mixture_of_other_formulas": [{"formula": "LaBi2", "space_group": "C2/m", "share_of_atoms": 0.455, "formation_energy_eV_per_atom": -0.887, "structure_is_from": "our own calculations"}, {"formula": "LaMg3Bi3", "space_group": "R-3", "share_of_atoms": 0.424, "formation_energy_eV_per_atom": -0.604, "structure_is_by_analogy": true}, {"formula": "LaBi", "space_group": "Fm-3m", "share_of_atoms": 0.121, "formation_energy_eV_per_atom": -1.305, "structure_is_from": "the Materials Project"}], "energy_above_that_mixture_meV_per_atom": -10}, "notes_on_the_results": {"notes": ["The relaxed crystal is itself among the listed phases, one built by analogy with a form of La₃Cd₂As₆.", "No moments survive from a start with parallel spins."], "on_the_method": {"known_error": "On compounds with a large volume per atom in our tests, it missed measured formation enthalpies by 0.06 eV per atom and volumes by 1.7% on average. Its competing phases and elements may have used any of our builds. Put on one zero, their energies agreed within 0.13 meV per atom in nine of ten, but about one magnetic run in fifty ended in another state."}}, "run_times": {"relaxation_and_ground_state": ["The learned potential PET-MAD, first guess at the structure, which DFT may not use (22 atoms): 10 s on 4 vCPUs (AMD EPYC).", "r²SCAN+rVV10 single point, 4 runs (22 atoms): from 12 s (60 k-points, light settings) to 47 s (144 k-points) on 16 vCPUs (Intel Xeon), summing to 98 s.", "r²SCAN+rVV10 relaxation (22 atoms, 60 k-points, 5 steps): 34 s on 16 vCPUs (Intel Xeon).", "r²SCAN+rVV10 single point with band energies (22 atoms, 81 k-points, bands at 96 k-points): 74 s on 16 vCPUs (Intel Xeon).", "r²SCAN+rVV10 single point with density of states (22 atoms, 48 k-points, 384-point k-mesh for the density of states): 54 s on 16 vCPUs (Intel Xeon).", "r²SCAN+rVV10+SOC single point with density of states (22 atoms, 48 k-points, 384-point k-mesh for the density of states): 1.9 min on 16 vCPUs (AMD EPYC).", "Together these used 1.7 vCPU-hours."]}}